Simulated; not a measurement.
{"formula": "Sr8Sb5Br", "space_group": "I-4", "property": "effective masses", "method": {"name": "r²SCAN+rVV10 without spin–orbit coupling or phonons, as the bare bands' conductivity masses, averaged over each edge's carriers at 300 K", "program": "The DFT code and BoltzTraP2 26.3.1", "known_error": "In our tests against HSE06 with spin–orbit coupling, r²SCAN's mean masses were 8% off for the electrons of 12 semiconductors and 13% off for the holes of nine, which were mostly too light."}, "notes": ["A carrier's mass is the harmonic mean over directions.", "The distance to the next band is the least at one k-point, among the states within 0.1 eV of the edge.", "Spin–orbit coupling on its heavy atoms can change the masses markedly.", "Spin–orbit coupling splits a degenerate valence top, and can make the holes' density-of-states mass lighter.", "The remaining notes are on the crystal's structure and ground state.", "The gap in r²SCAN+rVV10 is typically 20 to 30% too narrow, by our tests.", "With spin–orbit coupling a gap in r²SCAN+rVV10 is usually too narrow, so it needn't be nearer the real one than the gap without."], "values": {"electron_mass_mₑ": 0.4, "electron_masses_by_direction_mₑ": {"in the ab plane": 0.92, "along c": 0.19}, "electron_density_of_states_mass_mₑ": 0.44, "effective_density_of_conduction_states_at_300_K_per_cm3": 7.3e+18, "conduction_bottom_at": "Γ", "distance_to_the_next_conduction_band_eV": 0.3, "hole_mass_mₑ": 0.64, "hole_masses_by_direction_mₑ": {"in the ab plane": 0.57, "along c": 0.84}, "hole_density_of_states_mass_mₑ": 1.0, "effective_density_of_valence_states_at_300_K_per_cm3": 2.5e+19, "valence_top_at": "Γ", "distance_to_the_next_valence_band_eV": 0.0}, "structure": {"cell": {"a": 9.913, "c": 9.979}, "sites": [["Sr", "8g", 0.0715, 0.1727, 0.3003], ["Sr", "8g", 0.0758, 0.3158, 0.9323], ["Sb", "2a", 0, 0, 0], ["Sb", "8g", 0.1309, 0.2495, 0.6173], ["Br", "2c", 0, 0.5, 0.25]], "relaxed_in": "r²SCAN+rVV10", "starting_structure": "a calculated one from the Alexandria database"}, "ground_state": {"method": "r²SCAN+rVV10", "program": "dft", "energy_above_hull_meV_per_atom": 7, "magnetic_order": "none"}, "notes_on_the_results": {"notes": ["Two bands meet at the valence top, to within 5 meV."]}, "run_times": {"this_property": ["r²SCAN+rVV10 single point with band energies, 4 runs (14 atoms, 3×3×3 k-mesh): from 18 s (bands at 20 k-points) to 2.8 min (bands at 133 k-points) on 4 vCPUs, summing to 4.8 min.", "r²SCAN+rVV10 single point with band energies (14 atoms, 3×3×3 k-mesh, bands at 320 k-points): 33 s on 16 vCPUs (AMD EPYC).", "r²SCAN+rVV10 single point with band energies (14 atoms, 3×3×3 k-mesh, bands at 320 k-points): 4 s on one H100 GPU.", "BoltzTraP2, band interpolation and Boltzmann transport (14 atoms, 7 bands, 401 irreducible k-points): 7 s on 4 vCPUs (AMD EPYC).", "Together these used 29 vCPU-minutes and 4 s of an H100."]}}